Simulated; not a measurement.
{"formula": "SrAg2GeSe2S2", "space_group": "C2", "property": "Seebeck coefficient against doping and temperature", "of": {"carriers": "electrons"}, "method": {"name": "Boltzmann equation at a constant relaxation time, on HSE06's bands with spin–orbit coupling, as our own script fitted them to its levels and r²SCAN's", "program": "The DFT code and BoltzTraP2 26.3.1", "known_error": "In our tests on 16 doped crystals with gaps under 1 eV in r²SCAN, it missed 66 measured coefficients by 20 μV/K in the median, and nine in ten by under 70."}, "notes": ["BoltzTraP2 interpolated the bands from 289 k-points that symmetry leaves distinct, and misses further points near the edges by about 1 meV.", "Each mass is that of one parabolic band with as many electrons and the same conductivity or Seebeck coefficient.", "The values without an axis are for grains of all orientations side by side. In so low a symmetry the axes are the conductivity's principal ones, which are found anew at each doping and temperature.", "While one sign of carrier conducts, the coefficient depends on how the relaxation time changes with energy, and not on its length. The second set of values has scattering in proportion to the density of states, which in doped crystals missed measurements by more, nearly always falling short, and sometimes had the wrong sign.", "Doping only moves the Fermi level in the static crystal's bands, which is crude at 10²¹ per cm³. Phonon drag and polarons are left out, and whether the crystal can be so doped or so heated isn't calculated.", "The remaining notes are on the crystal's structure and ground state.", "r²SCAN puts Cu's and Ag's filled d levels too high, so such a compound's gap is typically 0.6 to 1.1 eV too narrow, and can close."], "caution": "Some of these results are doubtful; see the notes after them.", "structure": {"cell": {"a": 10.481, "b": 6.945, "c": 7.131, "beta": 131.74}, "sites": [["Ag", "4c", 0.1929, 0, 0.6766], ["Sr", "2a", 0, 1.0054, 0], ["Ge", "2b", 0, 0.4947, 0.5], ["Se", "4c", 0.1655, 0.6952, 0.8589], ["S", "4c", 0.1682, 0.3133, 0.4857]], "relaxed_in": "r²SCAN", "starting_structure": "a calculated one from the Open Quantum Materials Database"}, "values": {"net_doping_per_cm3": [1e+18, 1e+19, 1e+20, 1e+21], "seebeck_coefficient_microvolt_per_K": {"300 K": [-316, -142, -63, null], "600 K": [-435, -249, -119, null], "900 K": [-519, -328, -171, -82]}, "seebeck_coefficient_with_scattering_by_density_of_states_microvolt_per_K": {"300 K": [-260, -89, -14, null], "600 K": [-347, -158, -34, null], "900 K": [-410, -218, -65, 23]}, "seebeck_coefficient_by_axis_microvolt_per_K": {"best conducting": {"300 K": [-316, -142, -60, null], "600 K": [-431, -245, -115, null], "900 K": [-516, -325, -170, -86]}, "second": {"300 K": [-315, -141, -64, null], "600 K": [-432, -247, -120, null], "900 K": [-517, -327, -173, -86]}, "third": {"300 K": [-318, -145, -69, null], "600 K": [-445, -260, -124, null], "900 K": [-529, -337, -171, -69]}}, "conductivity_over_relaxation_time_1e18_per_ohm_m_s": {"300 K": [0.12, 1.1, 8.6, null], "600 K": [0.1, 1.0, 8.1, null], "900 K": [0.088, 0.86, 7.4, 44]}, "conductivity_over_relaxation_time_by_axis_1e18_per_ohm_m_s": {"best conducting": {"300 K": [0.17, 1.6, 12, null], "600 K": [0.14, 1.4, 11, null], "900 K": [0.12, 1.2, 9.9, 61]}, "second": {"300 K": [0.11, 1.1, 8.0, null], "600 K": [0.096, 0.93, 7.5, null], "900 K": [0.081, 0.79, 6.8, 44]}, "third": {"300 K": [0.074, 0.72, 6.3, null], "600 K": [0.069, 0.67, 5.9, null], "900 K": [0.061, 0.6, 5.4, 28]}}, "undoped_seebeck_coefficient_microvolt_per_K": {"600 K": -208, "900 K": -120}, "undoped_seebeck_coefficient_with_scattering_by_density_of_states_microvolt_per_K": {"600 K": -468, "900 K": -226}, "undoped_seebeck_coefficient_by_axis_microvolt_per_K": {"best conducting": {"600 K": -261, "900 K": -150}, "second": {"600 K": -47, "900 K": 6}, "third": {"600 K": -377, "900 K": -272}}, "undoped_conductivity_over_relaxation_time_1e18_per_ohm_m_s": {"600 K": 6.4e-05, "900 K": 0.0041}, "undoped_conductivity_over_relaxation_time_by_axis_1e18_per_ohm_m_s": {"best conducting": {"600 K": 8.6e-05, "900 K": 0.0055}, "second": {"600 K": 6.8e-05, "900 K": 0.0044}, "third": {"600 K": 3.8e-05, "900 K": 0.0025}}, "undoped_carriers_of_each_sign_per_cm3": {"600 K": 370000000000000.0, "900 K": 2.7e+16}, "fermi_level_above_the_conduction_band_bottom_eV": {"300 K": [-0.03, 0.06, 0.22, null], "600 K": [-0.12, 0.01, 0.2, null], "900 K": [-0.25, -0.06, 0.16, 0.49]}, "conductivity_mass_in_electron_masses": {"300 K": [0.24, 0.25, 0.33, null], "600 K": [0.27, 0.28, 0.35, null], "900 K": [0.32, 0.33, 0.38, 0.63]}, "seebeck_mass_in_electron_masses": {"300 K": [0.25, 0.26, 0.46, null], "600 K": [0.32, 0.34, 0.48, null], "900 K": [0.41, 0.42, 0.53, 0.96]}, "highest_power_factor_over_relaxation_time_1e10_W_per_m_K2_s": {"300 K": 4.8, "600 K": 18, "900 K": 30}, "doping_at_that_power_factor_per_cm3": {"300 K": 7e+20, "600 K": 8e+20, "900 K": 9e+20}, "seebeck_coefficient_at_that_power_factor_microvolt_per_K": {"300 K": -35, "600 K": -65, "900 K": -87}, "with_a_coefficient_of_at_least_100_microvolt_per_K": {"highest_power_factor_over_relaxation_time_1e10_W_per_m_K2_s": {"300 K": 2.5, "600 K": 12, "900 K": 29}, "doping_at_that_power_factor_per_cm3": {"300 K": 2e+19, "600 K": 2e+20, "900 K": 5e+20}, "seebeck_coefficient_at_that_power_factor_microvolt_per_K": {"300 K": -101, "600 K": -101, "900 K": -100}}, "gap_of_these_bands_eV": 1.09}, "ground_state": {"method": "r²SCAN", "program": "dft", "energy_above_hull_meV_per_atom": 7, "magnetic_order": "none"}, "notes_on_the_results": {"notes": ["The bands are r²SCAN's, corrected by a fit to HSE06's own levels at 40 k-points. Near the edges the fit misses a point that is left out of it by about 1 meV, on average.", "The bands have a gap of 1.09 eV, against a gap of 0.60 eV in r²SCAN with spin–orbit coupling.", "Within 0.3 eV of their bottom, the conduction bands have minima at Γ (one valley) and at the zone-boundary point k = (1, 0, 0) (one valley, 0.15 eV higher). Here k is in the reciprocal axes of the conventional cell. Valleys with a barrier of under 15 meV between them count as one.", "The undoped values hang on the gap, and the coefficient above all on the assumption that electrons and holes have the same relaxation time. At 600 and 900 K they hold only for a perfect crystal, since a real one's defects can outnumber so few carriers. At 600 K the coefficient can be tens of μV/K off, since the sums count no state over 18 kT from the Fermi level. At 300 K the gap is too wide for the sums to give them.", "A null Seebeck coefficient at one doping is where the Fermi level would lie over 0.5 eV beyond the gap, which wasn't calculated.", "The highest power factor is sought among the dopings of 10¹⁷ to 10²¹ per cm³ that give the coefficient the carriers' own sign, and leave the Fermi level within 0.5 eV of the gap. At 300 and 600 K it is still rising at one of those limits. At 300, 600 and 900 K its coefficient is under 100 μV/K in size, so the carriers' own conduction of heat would leave a poor thermoelectric."]}, "run_times": {"this_property": ["r²SCAN+SOC single point with band energies, 7 runs (8 atoms, 100 k-points): from 11 s (bands at 10 k-points) to 31 s (bands at 99 k-points) on 16 vCPUs (AMD EPYC), summing to 2.3 min.", "Gaussian-process model of a hybrid's correction to the bands, 3 runs: 1 s each on 4 vCPUs (AMD EPYC), summing to 3 s.", "HSE06+SOC single point with band energies, 2 runs (8 atoms, 3×3×3 k-mesh, light settings): 1.8 min (bands at 12 k-points) and 2.6 min (bands at 18 k-points) on 16 vCPUs.", "BoltzTraP2, band interpolation and Boltzmann transport (8 atoms, 6 bands, 289 irreducible k-points): 16 s on 4 vCPUs (AMD EPYC).", "BoltzTraP2, band interpolation and search for valleys (8 atoms, 6 bands, 289 irreducible k-points): 12 s on 4 vCPUs (AMD EPYC).", "Together these used 1.8 vCPU-hours."]}}